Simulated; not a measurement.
{"series": "Guests in Ti₂AlN, on the Al site", "what_changes": "the guest", "about": "These values are gathered from the members' own records, and the series may have further members that aren't given here. A pair of members is compared in the methods that have both. The methods disagree on it if two put it in opposite orders, each by more than any stated margin, and it's otherwise too close to tell if one is within that margin. Signs are counted likewise. A percentage is null where the mean size is within the margin. Agreement between methods doesn't show that they're right.", "quantities": [{"quantity": "the solution energy from the guest's element, with the replaced atom going to its own pure element, in eV", "methods_and_checks": ["Calculated in the DFT code at 0 K, at r²SCAN's structures, which began from a learned potential's search. The other methods are single points. These solution energies haven't been checked against measurements."], "members": [{"member": "Li", "r²SCAN": 1.65, "PBEsol": 1.55, "RPBE": 1.45, "optB86b-vdW": 1.56}, {"member": "Be", "r²SCAN": 1.29, "PBEsol": 1.25, "RPBE": 1.19, "optB86b-vdW": 1.24}, {"member": "Na", "r²SCAN": 3.16, "PBEsol": 3.06, "RPBE": 3.01, "optB86b-vdW": 3.01}, {"member": "Mg", "r²SCAN": 1.2, "PBEsol": 1.16, "RPBE": 1.11, "optB86b-vdW": 1.16}, {"member": "Si", "r²SCAN": -0.08, "PBEsol": -0.32, "RPBE": -0.1, "optB86b-vdW": -0.2}, {"member": "K", "r²SCAN": 5.65, "PBEsol": 5.24, "RPBE": 5.51, "optB86b-vdW": 5.14}, {"member": "Ca", "r²SCAN": 3.02, "PBEsol": 2.78, "RPBE": 2.88, "optB86b-vdW": 2.72}, {"member": "Sc", "r²SCAN": 1.14, "PBEsol": 1.17, "RPBE": 1.16, "optB86b-vdW": 1.16}, {"member": "V", "r²SCAN": 1.19, "PBEsol": 1.52, "RPBE": 1.34, "optB86b-vdW": 1.48}, {"member": "Cr", "r²SCAN": 1.46, "PBEsol": 1.89, "RPBE": 1.55, "optB86b-vdW": 1.81}, {"member": "Mn", "r²SCAN": 0.96, "PBEsol": 1.47, "RPBE": 1.12, "optB86b-vdW": 1.37}, {"member": "Fe", "r²SCAN": 1.34, "PBEsol": 1.41, "RPBE": 1.21, "optB86b-vdW": 1.36}, {"member": "Co", "r²SCAN": 1.24, "PBEsol": 1.24, "RPBE": 1.11, "optB86b-vdW": 1.21}, {"member": "Cu", "r²SCAN": 1.12, "PBEsol": 1.02, "RPBE": 0.92, "optB86b-vdW": 1.02}, {"member": "Zn", "r²SCAN": 0.58, "PBEsol": 0.51, "RPBE": 0.5, "optB86b-vdW": 0.52}, {"member": "Ga", "r²SCAN": -0.1, "PBEsol": -0.19, "RPBE": -0.09, "optB86b-vdW": -0.13}, {"member": "Ge", "r²SCAN": -0.14, "PBEsol": -0.36, "RPBE": -0.14, "optB86b-vdW": -0.28}, {"member": "Y", "r²SCAN": 2.2, "PBEsol": 2.03, "RPBE": 2.1, "optB86b-vdW": 2.03}, {"member": "Nb", "r²SCAN": 1.13, "PBEsol": 1.3, "RPBE": 1.2, "optB86b-vdW": 1.28}, {"member": "Mo", "r²SCAN": 1.29, "PBEsol": 1.44, "RPBE": 1.33, "optB86b-vdW": 1.4}, {"member": "Ru", "r²SCAN": 0.53, "PBEsol": 0.69, "RPBE": 0.55, "optB86b-vdW": 0.64}, {"member": "Rh", "r²SCAN": -0.06, "PBEsol": 0.0, "RPBE": -0.09, "optB86b-vdW": 0.0}, {"member": "Pd", "r²SCAN": 0.09, "PBEsol": -0.02, "RPBE": -0.02, "optB86b-vdW": 0.03}, {"member": "Ag", "r²SCAN": 1.23, "PBEsol": 0.98, "RPBE": 1.06, "optB86b-vdW": 1.05}, {"member": "Cd", "r²SCAN": 1.01, "PBEsol": 0.84, "RPBE": 0.99, "optB86b-vdW": 0.91}, {"member": "In", "r²SCAN": 0.42, "PBEsol": 0.35, "RPBE": 0.56, "optB86b-vdW": 0.46}, {"member": "Sn", "r²SCAN": 0.04, "PBEsol": -0.06, "RPBE": 0.13, "optB86b-vdW": 0.04}, {"member": "Sb", "r²SCAN": 0.08, "PBEsol": -0.11, "RPBE": 0.16, "optB86b-vdW": 0.02}, {"member": "La", "r²SCAN": 3.01, "PBEsol": 2.74, "RPBE": 2.89, "optB86b-vdW": 2.77}, {"member": "Hf", "r²SCAN": 1.15, "PBEsol": 1.22, "RPBE": 1.2, "optB86b-vdW": 1.22}, {"member": "Ta", "r²SCAN": 1.2, "PBEsol": 1.36, "RPBE": 1.27, "optB86b-vdW": 1.34}, {"member": "W", "r²SCAN": 1.56, "PBEsol": 1.7, "RPBE": 1.6, "optB86b-vdW": 1.64}, {"member": "Re", "r²SCAN": 1.03, "PBEsol": 1.25, "RPBE": 1.14, "optB86b-vdW": 1.18}, {"member": "Os", "r²SCAN": 0.64, "PBEsol": 0.84, "RPBE": 0.72, "optB86b-vdW": 0.76}, {"member": "Ir", "r²SCAN": -0.32, "PBEsol": -0.16, "RPBE": -0.25, "optB86b-vdW": -0.21}, {"member": "Pt", "r²SCAN": -0.73, "PBEsol": -0.7, "RPBE": -0.72, "optB86b-vdW": -0.69}, {"member": "Au", "r²SCAN": 0.17, "PBEsol": 0.01, "RPBE": 0.09, "optB86b-vdW": 0.07}, {"member": "Bi", "r²SCAN": 1.03, "PBEsol": 0.75, "RPBE": 1.06, "optB86b-vdW": 0.87}], "agreement": {"margin": 0.05, "PBEsol against r²SCAN": {"on_each_member's_sign": {"agree": 33, "disagree": 1, "too_close_to_tell": 4}, "on_each_pair's_order": {"agree": 612, "disagree": 33, "too_close_to_tell": 58}, "mean_difference": -0.0139, "mean_absolute_difference_as_percent_of_the_mean_size": 14.3, "mean_absolute_difference_in_changes_between_members_as_percent_of_their_mean_size": 19.5}, "RPBE against r²SCAN": {"on_each_member's_sign": {"agree": 36, "disagree": 0, "too_close_to_tell": 2}, "on_each_pair's_order": {"agree": 619, "disagree": 21, "too_close_to_tell": 63}, "mean_difference": -0.0179, "mean_absolute_difference_as_percent_of_the_mean_size": 7.5, "mean_absolute_difference_in_changes_between_members_as_percent_of_their_mean_size": 10.1}, "optB86b-vdW against r²SCAN": {"on_each_member's_sign": {"agree": 34, "disagree": 0, "too_close_to_tell": 4}, "on_each_pair's_order": {"agree": 619, "disagree": 25, "too_close_to_tell": 59}, "mean_difference": -0.0111, "mean_absolute_difference_as_percent_of_the_mean_size": 11.2, "mean_absolute_difference_in_changes_between_members_as_percent_of_their_mean_size": 16.1}}}, {"quantity": "the migration barrier of the guest and a vacancy as a pair, along the easiest direction, in eV", "methods_and_checks": ["Calculated in the DFT code at 0 K, at r²SCAN's structures, which began from a learned potential's search. The other methods are single points. In compounds, activation energies were on average 51% off the measured ones, and 9 of 10 were too high. That misses our mark for the values."], "members": [{"member": "Li", "r²SCAN": 0.81, "PBEsol": 0.8, "RPBE": 0.74, "optB86b-vdW": 0.77}, {"member": "Be", "r²SCAN": 0.79, "PBEsol": 0.79, "RPBE": 0.72, "optB86b-vdW": 0.75}, {"member": "Na", "r²SCAN": 0.75, "PBEsol": 0.73, "RPBE": 0.68, "optB86b-vdW": 0.7}, {"member": "Mg", "r²SCAN": 0.82, "PBEsol": 0.78, "RPBE": 0.73, "optB86b-vdW": 0.76}, {"member": "Al (the host's own)", "r²SCAN": 0.77, "PBEsol": 0.76, "RPBE": 0.7, "optB86b-vdW": 0.72}, {"member": "Si", "r²SCAN": 0.83, "PBEsol": 0.81, "RPBE": 0.75, "optB86b-vdW": 0.77}, {"member": "K", "r²SCAN": 1.24, "PBEsol": 1.09, "RPBE": 1.01, "optB86b-vdW": 1.02}, {"member": "Ca", "r²SCAN": 0.81, "PBEsol": 0.75, "RPBE": 0.69, "optB86b-vdW": 0.71}, {"member": "Sc", "note": "A host atom's hop limits the path, and atoms can take wrong sites well under its top. Cycles with two host atoms on wrong sites weren't tried, so the barrier is an upper bound. Its own record lists a doubt.", "r²SCAN": 0.83, "PBEsol": 0.77, "RPBE": 0.73, "optB86b-vdW": 0.76}, {"member": "V", "note": "A host atom's hop limits the path, and atoms can take wrong sites well under its top. Cycles with two host atoms on wrong sites weren't tried, so the barrier is an upper bound. Its own record lists a doubt.", "r²SCAN": 0.94, "PBEsol": 0.92, "RPBE": 0.85, "optB86b-vdW": 0.88}, {"member": "Cr", "r²SCAN": 0.87, "PBEsol": 0.86, "RPBE": 0.78, "optB86b-vdW": 0.81}, {"member": "Mn", "r²SCAN": 0.78, "PBEsol": 0.78, "RPBE": 0.71, "optB86b-vdW": 0.74}, {"member": "Fe", "r²SCAN": 0.84, "PBEsol": 0.82, "RPBE": 0.75, "optB86b-vdW": 0.77}, {"member": "Co", "r²SCAN": 0.86, "PBEsol": 0.83, "RPBE": 0.75, "optB86b-vdW": 0.78}, {"member": "Cu", "r²SCAN": 0.8, "PBEsol": 0.79, "RPBE": 0.73, "optB86b-vdW": 0.75}, {"member": "Zn", "r²SCAN": 0.76, "PBEsol": 0.74, "RPBE": 0.68, "optB86b-vdW": 0.7}, {"member": "Ga", "r²SCAN": 0.78, "PBEsol": 0.76, "RPBE": 0.7, "optB86b-vdW": 0.72}, {"member": "Ge", "r²SCAN": 0.83, "PBEsol": 0.8, "RPBE": 0.75, "optB86b-vdW": 0.76}, {"member": "Y", "note": "A host atom's hop limits the path, and atoms can take wrong sites well under its top. Cycles with two host atoms on wrong sites weren't tried, so the barrier is an upper bound. Its own record lists a doubt.", "r²SCAN": 0.91, "PBEsol": 0.83, "RPBE": 0.73, "optB86b-vdW": 0.78}, {"member": "Nb", "r²SCAN": 0.97, "PBEsol": 0.9, "RPBE": 0.85, "optB86b-vdW": 0.85}, {"member": "Mo", "r²SCAN": 1.08, "PBEsol": 0.9, "RPBE": 0.88, "optB86b-vdW": 0.86}, {"member": "Ru", "r²SCAN": 0.91, "PBEsol": 0.82, "RPBE": 0.78, "optB86b-vdW": 0.79}, {"member": "Rh", "r²SCAN": 0.88, "PBEsol": 0.85, "RPBE": 0.78, "optB86b-vdW": 0.8}, {"member": "Pd", "r²SCAN": 0.84, "PBEsol": 0.81, "RPBE": 0.75, "optB86b-vdW": 0.76}, {"member": "Ag", "r²SCAN": 0.8, "PBEsol": 0.77, "RPBE": 0.71, "optB86b-vdW": 0.72}, {"member": "Cd", "r²SCAN": 0.77, "PBEsol": 0.75, "RPBE": 0.69, "optB86b-vdW": 0.71}, {"member": "In", "r²SCAN": 0.77, "PBEsol": 0.75, "RPBE": 0.7, "optB86b-vdW": 0.71}, {"member": "Sn", "r²SCAN": 0.77, "PBEsol": 0.75, "RPBE": 0.69, "optB86b-vdW": 0.71}, {"member": "Sb", "r²SCAN": 0.81, "PBEsol": 0.81, "RPBE": 0.75, "optB86b-vdW": 0.77}, {"member": "La", "r²SCAN": 1.3, "PBEsol": 1.17, "RPBE": 1.13, "optB86b-vdW": 1.13}, {"member": "Hf", "note": "A host atom's hop limits the path, and atoms can take wrong sites well under its top. Cycles with two host atoms on wrong sites weren't tried, so the barrier is an upper bound. Its own record lists a doubt.", "r²SCAN": 0.88, "PBEsol": 0.8, "RPBE": 0.77, "optB86b-vdW": 0.77}, {"member": "Ta", "r²SCAN": 1.05, "PBEsol": 0.91, "RPBE": 0.86, "optB86b-vdW": 0.87}, {"member": "W", "r²SCAN": 1.24, "PBEsol": 1.04, "RPBE": 1.02, "optB86b-vdW": 1.0}, {"member": "Re", "r²SCAN": 1.26, "PBEsol": 1.11, "RPBE": 1.06, "optB86b-vdW": 1.06}, {"member": "Os", "r²SCAN": 1.15, "PBEsol": 1.04, "RPBE": 0.96, "optB86b-vdW": 0.98}, {"member": "Ir", "r²SCAN": 0.97, "PBEsol": 0.91, "RPBE": 0.82, "optB86b-vdW": 0.84}, {"member": "Pt", "r²SCAN": 0.89, "PBEsol": 0.84, "RPBE": 0.79, "optB86b-vdW": 0.8}, {"member": "Au", "r²SCAN": 0.84, "PBEsol": 0.8, "RPBE": 0.75, "optB86b-vdW": 0.76}, {"member": "Bi", "r²SCAN": 0.8, "PBEsol": 0.8, "RPBE": 0.75, "optB86b-vdW": 0.76}], "agreement": {"margin": 0.05, "PBEsol against r²SCAN": {"on_each_member's_sign": {"agree": 39, "disagree": 0}, "on_each_pair's_order": {"agree": 400, "disagree": 0, "too_close_to_tell": 341}, "mean_difference": -0.0528, "mean_absolute_difference_as_percent_of_the_mean_size": 5.9, "mean_absolute_difference_in_changes_between_members_as_percent_of_their_mean_size": 35.9}, "RPBE against r²SCAN": {"on_each_member's_sign": {"agree": 39, "disagree": 0}, "on_each_pair's_order": {"agree": 396, "disagree": 0, "too_close_to_tell": 345}, "mean_difference": -0.111, "mean_absolute_difference_as_percent_of_the_mean_size": 12.4, "mean_absolute_difference_in_changes_between_members_as_percent_of_their_mean_size": 33.5}, "optB86b-vdW against r²SCAN": {"on_each_member's_sign": {"agree": 39, "disagree": 0}, "on_each_pair's_order": {"agree": 394, "disagree": 0, "too_close_to_tell": 347}, "mean_difference": -0.0949, "mean_absolute_difference_as_percent_of_the_mean_size": 10.6, "mean_absolute_difference_in_changes_between_members_as_percent_of_their_mean_size": 38.1}}}, {"quantity": "the activation energy at a fixed concentration of vacancies, in eV", "methods_and_checks": ["Calculated in the DFT code at 0 K, at r²SCAN's structures, which began from a learned potential's search. The other methods are single points. In compounds, activation energies were on average 51% off the measured ones, and 9 of 10 were too high. That misses our mark for the values."], "members": [{"member": "Li", "r²SCAN": 0.85, "PBEsol": 0.87, "RPBE": 0.81, "optB86b-vdW": 0.84}, {"member": "Be", "r²SCAN": 0.82, "PBEsol": 0.83, "RPBE": 0.76, "optB86b-vdW": 0.79}, {"member": "Na", "r²SCAN": 0.74, "PBEsol": 0.76, "RPBE": 0.7, "optB86b-vdW": 0.75}, {"member": "Mg", "r²SCAN": 0.85, "PBEsol": 0.82, "RPBE": 0.77, "optB86b-vdW": 0.79}, {"member": "Si", "r²SCAN": 0.66, "PBEsol": 0.66, "RPBE": 0.6, "optB86b-vdW": 0.61}, {"member": "K", "r²SCAN": 0.35, "PBEsol": 0.38, "RPBE": 0.33, "optB86b-vdW": 0.35}, {"member": "Ca", "r²SCAN": 0.54, "PBEsol": 0.56, "RPBE": 0.52, "optB86b-vdW": 0.54}, {"member": "Sc", "note": "A host atom's hop limits the path, and atoms can take wrong sites well under its top. Cycles with two host atoms on wrong sites weren't tried, so the barrier is an upper bound. Its own record lists a doubt.", "r²SCAN": 0.83, "PBEsol": 0.78, "RPBE": 0.74, "optB86b-vdW": 0.77}, {"member": "V", "note": "A host atom's hop limits the path, and atoms can take wrong sites well under its top. Cycles with two host atoms on wrong sites weren't tried, so the barrier is an upper bound. Its own record lists a doubt.", "r²SCAN": 0.91, "PBEsol": 0.93, "RPBE": 0.85, "optB86b-vdW": 0.89}, {"member": "Cr", "r²SCAN": 0.86, "PBEsol": 0.89, "RPBE": 0.81, "optB86b-vdW": 0.84}, {"member": "Mn", "r²SCAN": 0.8, "PBEsol": 0.83, "RPBE": 0.75, "optB86b-vdW": 0.79}, {"member": "Fe", "r²SCAN": 0.85, "PBEsol": 0.87, "RPBE": 0.79, "optB86b-vdW": 0.82}, {"member": "Co", "r²SCAN": 0.85, "PBEsol": 0.88, "RPBE": 0.79, "optB86b-vdW": 0.83}, {"member": "Cu", "r²SCAN": 0.83, "PBEsol": 0.86, "RPBE": 0.78, "optB86b-vdW": 0.81}, {"member": "Zn", "r²SCAN": 0.77, "PBEsol": 0.79, "RPBE": 0.72, "optB86b-vdW": 0.74}, {"member": "Ga", "r²SCAN": 0.7, "PBEsol": 0.7, "RPBE": 0.64, "optB86b-vdW": 0.66}, {"member": "Ge", "r²SCAN": 0.6, "PBEsol": 0.61, "RPBE": 0.55, "optB86b-vdW": 0.57}, {"member": "Y", "note": "A host atom's hop limits the path, and atoms can take wrong sites well under its top. Cycles with two host atoms on wrong sites weren't tried, so the barrier is an upper bound. Its own record lists a doubt.", "r²SCAN": 0.41, "PBEsol": 0.41, "RPBE": 0.36, "optB86b-vdW": 0.38}, {"member": "Nb", "r²SCAN": 0.93, "PBEsol": 0.88, "RPBE": 0.83, "optB86b-vdW": 0.84}, {"member": "Mo", "r²SCAN": 1.03, "PBEsol": 0.88, "RPBE": 0.86, "optB86b-vdW": 0.85}, {"member": "Ru", "r²SCAN": 0.87, "PBEsol": 0.84, "RPBE": 0.78, "optB86b-vdW": 0.8}, {"member": "Rh", "r²SCAN": 0.86, "PBEsol": 0.89, "RPBE": 0.81, "optB86b-vdW": 0.84}, {"member": "Pd", "r²SCAN": 0.83, "PBEsol": 0.87, "RPBE": 0.79, "optB86b-vdW": 0.82}, {"member": "Ag", "r²SCAN": 0.78, "PBEsol": 0.81, "RPBE": 0.73, "optB86b-vdW": 0.76}, {"member": "Cd", "r²SCAN": 0.69, "PBEsol": 0.71, "RPBE": 0.64, "optB86b-vdW": 0.67}, {"member": "In", "r²SCAN": 0.61, "PBEsol": 0.61, "RPBE": 0.55, "optB86b-vdW": 0.57}, {"member": "Sn", "r²SCAN": 0.49, "PBEsol": 0.49, "RPBE": 0.44, "optB86b-vdW": 0.46}, {"member": "Sb", "r²SCAN": 0.38, "PBEsol": 0.4, "RPBE": 0.35, "optB86b-vdW": 0.37}, {"member": "La", "r²SCAN": 0.08, "PBEsol": 0.12, "RPBE": 0.09, "optB86b-vdW": 0.1}, {"member": "Hf", "note": "A host atom's hop limits the path, and atoms can take wrong sites well under its top. Cycles with two host atoms on wrong sites weren't tried, so the barrier is an upper bound. Its own record lists a doubt.", "r²SCAN": 0.85, "PBEsol": 0.78, "RPBE": 0.74, "optB86b-vdW": 0.75}, {"member": "Ta", "r²SCAN": 1.02, "PBEsol": 0.9, "RPBE": 0.85, "optB86b-vdW": 0.86}, {"member": "W", "r²SCAN": 1.18, "PBEsol": 1.03, "RPBE": 1.0, "optB86b-vdW": 0.98}, {"member": "Re", "r²SCAN": 1.18, "PBEsol": 1.07, "RPBE": 1.01, "optB86b-vdW": 1.01}, {"member": "Os", "r²SCAN": 1.05, "PBEsol": 1.0, "RPBE": 0.91, "optB86b-vdW": 0.93}, {"member": "Ir", "r²SCAN": 0.88, "PBEsol": 0.89, "RPBE": 0.79, "optB86b-vdW": 0.81}, {"member": "Pt", "r²SCAN": 0.79, "PBEsol": 0.82, "RPBE": 0.76, "optB86b-vdW": 0.78}, {"member": "Au", "r²SCAN": 0.74, "PBEsol": 0.77, "RPBE": 0.7, "optB86b-vdW": 0.73}, {"member": "Bi", "r²SCAN": 0.29, "PBEsol": 0.32, "RPBE": 0.27, "optB86b-vdW": 0.29}], "agreement": {"margin": 0.05, "PBEsol against r²SCAN": {"on_each_member's_sign": {"agree": 38, "disagree": 0}, "on_each_pair's_order": {"agree": 516, "disagree": 0, "too_close_to_tell": 187}, "mean_difference": -0.00632, "mean_absolute_difference_as_percent_of_the_mean_size": 4.8, "mean_absolute_difference_in_changes_between_members_as_percent_of_their_mean_size": 20.1}, "RPBE against r²SCAN": {"on_each_member's_sign": {"agree": 38, "disagree": 0}, "on_each_pair's_order": {"agree": 526, "disagree": 0, "too_close_to_tell": 177}, "mean_difference": -0.0679, "mean_absolute_difference_as_percent_of_the_mean_size": 9.0, "mean_absolute_difference_in_changes_between_members_as_percent_of_their_mean_size": 18.5}, "optB86b-vdW against r²SCAN": {"on_each_member's_sign": {"agree": 38, "disagree": 0}, "on_each_pair's_order": {"agree": 508, "disagree": 0, "too_close_to_tell": 195}, "mean_difference": -0.0463, "mean_absolute_difference_as_percent_of_the_mean_size": 6.3, "mean_absolute_difference_in_changes_between_members_as_percent_of_their_mean_size": 21.7}}}, {"quantity": "the binding energy of the lowest pair of the guest and a vacancy, positive where they attract, in eV", "methods_and_checks": ["Calculated in the DFT code at 0 K, at r²SCAN's structures, which began from a learned potential's search. The other methods are single points. In compounds, activation energies were on average 51% off the measured ones, and 9 of 10 were too high. That misses our mark for the values."], "members": [{"member": "Li", "r²SCAN": -0.05, "PBEsol": -0.07, "RPBE": -0.07, "optB86b-vdW": -0.07}, {"member": "Be", "r²SCAN": -0.02, "PBEsol": -0.04, "RPBE": -0.04, "optB86b-vdW": -0.04}, {"member": "Na", "r²SCAN": 0.0, "PBEsol": -0.03, "RPBE": -0.02, "optB86b-vdW": -0.05}, {"member": "Mg", "r²SCAN": -0.03, "PBEsol": -0.04, "RPBE": -0.03, "optB86b-vdW": -0.04}, {"member": "Si", "r²SCAN": 0.17, "PBEsol": 0.15, "RPBE": 0.15, "optB86b-vdW": 0.15}, {"member": "K", "r²SCAN": 0.89, "PBEsol": 0.71, "RPBE": 0.68, "optB86b-vdW": 0.67}, {"member": "Ca", "r²SCAN": 0.27, "PBEsol": 0.2, "RPBE": 0.18, "optB86b-vdW": 0.17}, {"member": "Sc", "note": "A host atom's hop limits the path, and atoms can take wrong sites well under its top. Cycles with two host atoms on wrong sites weren't tried, so the barrier is an upper bound. Its own record lists a doubt.", "r²SCAN": 0.0, "PBEsol": -0.01, "RPBE": -0.01, "optB86b-vdW": -0.01}, {"member": "V", "note": "A host atom's hop limits the path, and atoms can take wrong sites well under its top. Cycles with two host atoms on wrong sites weren't tried, so the barrier is an upper bound. Its own record lists a doubt.", "r²SCAN": 0.03, "PBEsol": -0.01, "RPBE": 0.0, "optB86b-vdW": -0.01}, {"member": "Cr", "r²SCAN": 0.01, "PBEsol": -0.04, "RPBE": -0.03, "optB86b-vdW": -0.03}, {"member": "Mn", "r²SCAN": -0.02, "PBEsol": -0.05, "RPBE": -0.04, "optB86b-vdW": -0.05}, {"member": "Fe", "r²SCAN": -0.01, "PBEsol": -0.05, "RPBE": -0.04, "optB86b-vdW": -0.05}, {"member": "Co", "r²SCAN": 0.01, "PBEsol": -0.05, "RPBE": -0.04, "optB86b-vdW": -0.05}, {"member": "Cu", "r²SCAN": -0.03, "PBEsol": -0.07, "RPBE": -0.06, "optB86b-vdW": -0.06}, {"member": "Zn", "r²SCAN": -0.01, "PBEsol": -0.05, "RPBE": -0.03, "optB86b-vdW": -0.04}, {"member": "Ga", "r²SCAN": 0.08, "PBEsol": 0.06, "RPBE": 0.06, "optB86b-vdW": 0.06}, {"member": "Ge", "r²SCAN": 0.22, "PBEsol": 0.19, "RPBE": 0.2, "optB86b-vdW": 0.2}, {"member": "Y", "note": "A host atom's hop limits the path, and atoms can take wrong sites well under its top. Cycles with two host atoms on wrong sites weren't tried, so the barrier is an upper bound. Its own record lists a doubt.", "r²SCAN": 0.49, "PBEsol": 0.42, "RPBE": 0.37, "optB86b-vdW": 0.4}, {"member": "Nb", "r²SCAN": 0.04, "PBEsol": 0.02, "RPBE": 0.02, "optB86b-vdW": 0.01}, {"member": "Mo", "r²SCAN": 0.05, "PBEsol": 0.01, "RPBE": 0.02, "optB86b-vdW": 0.01}, {"member": "Ru", "r²SCAN": 0.04, "PBEsol": -0.01, "RPBE": -0.01, "optB86b-vdW": 0.0}, {"member": "Rh", "r²SCAN": 0.03, "PBEsol": -0.05, "RPBE": -0.04, "optB86b-vdW": -0.04}, {"member": "Pd", "r²SCAN": 0.01, "PBEsol": -0.06, "RPBE": -0.04, "optB86b-vdW": -0.05}, {"member": "Ag", "r²SCAN": 0.02, "PBEsol": -0.04, "RPBE": -0.02, "optB86b-vdW": -0.04}, {"member": "Cd", "r²SCAN": 0.08, "PBEsol": 0.04, "RPBE": 0.05, "optB86b-vdW": 0.04}, {"member": "In", "r²SCAN": 0.17, "PBEsol": 0.14, "RPBE": 0.15, "optB86b-vdW": 0.14}, {"member": "Sn", "r²SCAN": 0.28, "PBEsol": 0.25, "RPBE": 0.26, "optB86b-vdW": 0.25}, {"member": "Sb", "r²SCAN": 0.43, "PBEsol": 0.4, "RPBE": 0.4, "optB86b-vdW": 0.4}, {"member": "La", "r²SCAN": 1.22, "PBEsol": 1.05, "RPBE": 1.04, "optB86b-vdW": 1.03}, {"member": "Hf", "note": "A host atom's hop limits the path, and atoms can take wrong sites well under its top. Cycles with two host atoms on wrong sites weren't tried, so the barrier is an upper bound. Its own record lists a doubt.", "r²SCAN": 0.03, "PBEsol": 0.02, "RPBE": 0.02, "optB86b-vdW": 0.02}, {"member": "Ta", "r²SCAN": 0.03, "PBEsol": 0.01, "RPBE": 0.02, "optB86b-vdW": 0.01}, {"member": "W", "r²SCAN": 0.05, "PBEsol": 0.01, "RPBE": 0.02, "optB86b-vdW": 0.02}, {"member": "Re", "r²SCAN": 0.08, "PBEsol": 0.04, "RPBE": 0.04, "optB86b-vdW": 0.05}, {"member": "Os", "r²SCAN": 0.1, "PBEsol": 0.04, "RPBE": 0.05, "optB86b-vdW": 0.05}, {"member": "Ir", "r²SCAN": 0.1, "PBEsol": 0.02, "RPBE": 0.03, "optB86b-vdW": 0.03}, {"member": "Pt", "r²SCAN": 0.09, "PBEsol": 0.02, "RPBE": 0.03, "optB86b-vdW": 0.03}, {"member": "Au", "r²SCAN": 0.11, "PBEsol": 0.03, "RPBE": 0.05, "optB86b-vdW": 0.03}, {"member": "Bi", "r²SCAN": 0.51, "PBEsol": 0.48, "RPBE": 0.48, "optB86b-vdW": 0.47}], "agreement": {"margin": 0.05, "PBEsol against r²SCAN": {"on_each_member's_sign": {"agree": 11, "disagree": 0, "too_close_to_tell": 27}, "on_each_pair's_order": {"agree": 428, "disagree": 0, "too_close_to_tell": 275}, "mean_difference": -0.0482, "mean_absolute_difference_as_percent_of_the_mean_size": 31.5, "mean_absolute_difference_in_changes_between_members_as_percent_of_their_mean_size": 15.7}, "RPBE against r²SCAN": {"on_each_member's_sign": {"agree": 11, "disagree": 0, "too_close_to_tell": 27}, "on_each_pair's_order": {"agree": 427, "disagree": 0, "too_close_to_tell": 276}, "mean_difference": -0.0439, "mean_absolute_difference_as_percent_of_the_mean_size": 28.7, "mean_absolute_difference_in_changes_between_members_as_percent_of_their_mean_size": 17.3}, "optB86b-vdW against r²SCAN": {"on_each_member's_sign": {"agree": 11, "disagree": 0, "too_close_to_tell": 27}, "on_each_pair's_order": {"agree": 429, "disagree": 0, "too_close_to_tell": 274}, "mean_difference": -0.0489, "mean_absolute_difference_as_percent_of_the_mean_size": 32.0, "mean_absolute_difference_in_changes_between_members_as_percent_of_their_mean_size": 17.3}}}]}